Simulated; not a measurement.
{"material": "amorphous La₀.₇P₀.₃O₁.₈ on GaN", "family": "amorphous insulators on GaN and silicon carbide", "design": {"channel": "GaN", "host": "La", "guest": "P", "share": 0.3, "nitrogen": 0}, "what": "one periodic stack of amorphous La₀.₇P₀.₃O₁.₈ and GaN(0001), with two interfaces", "formula": "Ga120La25H18N120O74P11", "method": "Quenched from the melt with the learned potential PET-MAD, and partly relaxed in r²SCAN with the channel's inner planes held. The barriers use this stack's line-up, HSE06 edges for the channel, and dielectric-dependent PBE0 edges for the vibrating glass. The channel is two mirrored halves, whose backs are capped with hydrogen and face each other across a gap.", "check_against_measurements": {"summary": "Barriers for holes were compared with 18 photoemission values from three groups, mostly of simple oxides on GaN. A change of insulator within one group's values was 0.63 eV off, against 1.03 eV for predicting no change, but among the metal oxides alone it was hardly better than predicting no change. Barriers for electrons failed the same check (1.6 eV off, no better than no change), and oxynitrides, the interface's own dipole and the other properties are unchecked.", "properties": {"barrier for holes": {"bar": "missed, with an error in a change of 0.63 eV, where 0.5 was allowed and predicting no change gives 1.03", "least_change_taken_as_resolved": "0.65 eV"}}, "failed": {"barrier for electrons": "an error in a change of 1.63 eV, against a bar of 0.50 and 1.60 for predicting no change"}}, "known_limit": "Against 12 measured cases on GaN and SiC, ten of this method's conduction edges were within about 0.8 eV, as often high as low. MgO's was about 3 eV too low, and that of an oxide of Al and Ti 1.5 eV too high. So a change in the barrier for electrons between insulators was no better than predicting none.", "caveats": ["By our own rule, a cell is partly crystallised if its cations' strongest Bragg peak is over half a perfect crystal's. Glassy ones have 0.15 to 0.4 of it, and some lie between.", "The hybrid's gaps of these glasses can miss those of real films by about 2 eV either way. Silica's is 9.9 eV against a measured 8.9 (Afanas'ev and Stesmans, 2000), and MgO's barriers on GaN are 2.3 eV for holes and 0.1 for electrons, against a measured 1.2 and 2.8 (Supardan and colleagues, 2019)."], "against_photoemission": "This very pair wasn't compared. In the check's La₂O₃ on GaN, the barrier for holes is 0.97 eV below one group's measured value. This design may miss by another amount.", "quench_ps": 13.8, "partly_crystallised": false, "strongest_bragg_peak_of_the_cations": 0.248, "barriers_ev": {"electrons": 3.642, "holes": -0.532}, "r2scan_gap_at_one_k_point_ev": 1.39, "largest_force_left_ev_angstrom": 0.596, "structure_from_learned_potential": {"lattice_angstrom": [[9.567, 5.524, 0.0], [-9.567, 5.524, 0.0], [0.0, 0.0, 47.008]], "sites_fractional": [["Ga", 0.9987, 0.4957, 0.6044], ["Ga", 0.1691, 0.8337, 0.5945], ["Ga", 0.9988, 0.9947, 0.5929], ["Ga", 0.1639, 0.3314, 0.5904], ["Ga", 0.3346, 0.6676, 0.59], ["Ga", 0.338, 0.1666, 0.5965], ["Ga", 0.4989, 0.4909, 0.5973], ["Ga", 0.6669, 0.8284, 0.597], ["Ga", 0.5068, 0.0046, 0.5983], ["Ga", 0.6724, 0.3353, 0.5974], ["Ga", 0.8382, 0.6638, 0.5936], ["Ga", 0.8415, 0.1626, 0.5968], ["N", 0.1649, 0.6625, 0.5848], ["N", 0.3367, 0.0002, 0.5836], ["N", 0.1682, 0.1659, 0.5833], ["N", 0.3349, 0.4991, 0.5836], ["N", 0.5026, 0.8335, 0.5835], ["N", 0.5023, 0.3304, 0.5826], ["N", 0.665, 0.6594, 0.5842], ["N", 0.8307, 0.9913, 0.5822], ["N", 0.6746, 0.1677, 0.5837], ["N", 0.8417, 0.4993, 0.5834], ["N", 0.0033, 0.831, 0.5805], ["N", 0.0017, 0.3372, 0.5833], ["Ga", 0.1632, 0.6647, 0.5415], ["Ga", 0.3346, 0.0004, 0.5415], ["Ga", 0.1674, 0.1656, 0.5405], ["Ga", 0.3349, 0.4998, 0.54], ["Ga", 0.5023, 0.8359, 0.541], ["Ga", 0.5013, 0.333, 0.5414], ["Ga", 0.6666, 0.6658, 0.5416], ["Ga", 0.8323, 0.9992, 0.5409], ["Ga", 0.6678, 0.1674, 0.5421], ["Ga", 0.8347, 0.4988, 0.542], ["Ga", 0.0001, 0.8325, 0.5398], ["Ga", 0.9979, 0.3345, 0.5414], ["N", 0.0, 0.5, 0.528], ["N", 0.1667, 0.8333, 0.528], ["N", 0.0, 0.0, 0.528], ["N", 0.1667, 0.3333, 0.528], ["N", 0.3333, 0.6667, 0.528], ["N", 0.3333, 0.1667, 0.528], ["N", 0.5, 0.5, 0.528], ["N", 0.6667, 0.8333, 0.528], ["N", 0.5, 0.0, 0.528], ["N", 0.6667, 0.3333, 0.528], ["N", 0.8333, 0.6667, 0.528], ["N", 0.8333, 0.1667, 0.528], ["Ga", 0.0, 0.5, 0.4864], ["Ga", 0.1667, 0.8333, 0.4864], ["Ga", 0.0, 0.0, 0.4864], ["Ga", 0.1667, 0.3333, 0.4864], ["Ga", 0.3333, 0.6667, 0.4864], ["Ga", 0.3333, 0.1667, 0.4864], ["Ga", 0.5, 0.5, 0.4864], ["Ga", 0.6667, 0.8333, 0.4864], ["Ga", 0.5, 0.0, 0.4864], ["Ga", 0.6667, 0.3333, 0.4864], ["Ga", 0.8333, 0.6667, 0.4864], ["Ga", 0.8333, 0.1667, 0.4864], ["N", 0.1667, 0.6667, 0.4727], ["N", 0.3333, 1.0, 0.4727], ["N", 0.1667, 0.1667, 0.4727], ["N", 0.3333, 0.5, 0.4727], ["N", 0.5, 0.8333, 0.4727], ["N", 0.5, 0.3333, 0.4727], ["N", 0.6667, 0.6667, 0.4727], ["N", 0.8333, 1.0, 0.4727], ["N", 0.6667, 0.1667, 0.4727], ["N", 0.8333, 0.5, 0.4727], ["N", 0.0, 0.8333, 0.4727], ["N", 1.0, 0.3333, 0.4727], ["Ga", 0.1667, 0.6667, 0.4311], ["Ga", 0.3333, 1.0, 0.4311], ["Ga", 0.1667, 0.1667, 0.4311], ["Ga", 0.3333, 0.5, 0.4311], ["Ga", 0.5, 0.8333, 0.4311], ["Ga", 0.5, 0.3333, 0.4311], ["Ga", 0.6667, 0.6667, 0.4311], ["Ga", 0.8333, 1.0, 0.4311], ["Ga", 0.6667, 0.1667, 0.4311], ["Ga", 0.8333, 0.5, 0.4311], ["Ga", 0.0, 0.8333, 0.4311], ["Ga", 1.0, 0.3333, 0.4311], ["N", 0.0, 0.5, 0.4175], ["N", 0.1667, 0.8333, 0.4175], ["N", 0.0, 0.0, 0.4175], ["N", 0.1667, 0.3333, 0.4175], ["N", 0.3333, 0.6667, 0.4175], ["N", 0.3333, 0.1667, 0.4175], ["N", 0.5, 0.5, 0.4175], ["N", 0.6667, 0.8333, 0.4175], ["N", 0.5, 0.0, 0.4175], ["N", 0.6667, 0.3333, 0.4175], ["N", 0.8333, 0.6667, 0.4175], ["N", 0.8333, 0.1667, 0.4175], ["Ga", 0.0, 0.5, 0.3759], ["Ga", 0.1667, 0.8333, 0.3759], ["Ga", 0.0, 0.0, 0.3759], ["Ga", 0.1667, 0.3333, 0.3759], ["Ga", 0.3333, 0.6667, 0.3759], ["Ga", 0.3333, 0.1667, 0.3759], ["Ga", 0.5, 0.5, 0.3759], ["Ga", 0.6667, 0.8333, 0.3759], ["Ga", 0.5, 0.0, 0.3759], ["Ga", 0.6667, 0.3333, 0.3759], ["Ga", 0.8333, 0.6667, 0.3759], ["Ga", 0.8333, 0.1667, 0.3759], ["N", 0.1667, 0.6667, 0.3623], ["N", 0.3333, 1.0, 0.3623], ["N", 0.1667, 0.1667, 0.3623], ["N", 0.3333, 0.5, 0.3623], ["N", 0.5, 0.8333, 0.3623], ["N", 0.5, 0.3333, 0.3623], ["N", 0.6667, 0.6667, 0.3623], ["N", 0.8333, 1.0, 0.3623], ["N", 0.6667, 0.1667, 0.3623], ["N", 0.8333, 0.5, 0.3623], ["N", 0.0, 0.8333, 0.3623], ["N", 1.0, 0.3333, 0.3623], ["H", 0.3333, 1.0, 0.3406], ["H", 0.1667, 0.1667, 0.3406], ["H", 0.3333, 0.5, 0.3406], ["H", 0.5, 0.8333, 0.3406], ["H", 0.6667, 0.6667, 0.3406], ["H", 0.6667, 0.1667, 0.3406], ["H", 0.8333, 0.5, 0.3406], ["H", 0.0, 0.8333, 0.3406], ["H", 1.0, 0.3333, 0.3406], ["Ga", 0.9964, 0.4914, 0.9989], ["Ga", 0.1722, 0.8367, 0.0007], ["Ga", 0.9991, 0.9963, 0.9996], ["Ga", 0.1698, 0.3321, 0.0035], ["Ga", 0.3343, 0.663, 0.0017], ["Ga", 0.3336, 0.1664, 0.0034], ["Ga", 0.5033, 0.4998, 0.0038], ["Ga", 0.6614, 0.8341, 0.9969], ["Ga", 0.503, 0.0011, 0.0035], ["Ga", 0.6649, 0.3379, 0.9966], ["Ga", 0.8318, 0.6711, 0.9994], ["Ga", 0.8362, 0.1644, 0.001], ["N", 0.1638, 0.6625, 0.0111], ["N", 0.3345, 0.9998, 0.0158], ["N", 0.1635, 0.1616, 0.014], ["N", 0.3351, 0.4999, 0.0162], ["N", 0.496, 0.831, 0.0144], ["N", 0.5004, 0.3319, 0.0147], ["N", 0.6677, 0.6713, 0.0134], ["N", 0.8323, 0.9958, 0.0129], ["N", 0.6716, 0.1725, 0.0125], ["N", 0.8361, 0.5036, 0.0117], ["N", 0.0029, 0.8318, 0.0131], ["N", 0.002, 0.3328, 0.0142], ["Ga", 0.1659, 0.6658, 0.0548], ["Ga", 0.3333, 0.9996, 0.0566], ["Ga", 0.1657, 0.1652, 0.056], ["Ga", 0.3338, 0.5003, 0.0568], ["Ga", 0.5002, 0.8327, 0.0557], ["Ga", 0.501, 0.3331, 0.056], ["Ga", 0.6676, 0.6686, 0.0553], ["Ga", 0.8328, 0.9987, 0.0548], ["Ga", 0.668, 0.1689, 0.055], ["Ga", 0.8335, 0.5005, 0.0543], ["Ga", 0.0002, 0.833, 0.0551], ["Ga", 1.0, 0.3336, 0.0559], ["N", 0.0, 0.5, 0.0689], ["N", 0.1667, 0.8333, 0.0689], ["N", 0.0, 0.0, 0.0689], ["N", 0.1667, 0.3333, 0.0689], ["N", 0.3333, 0.6667, 0.0689], ["N", 0.3333, 0.1667, 0.0689], ["N", 0.5, 0.5, 0.0689], ["N", 0.6667, 0.8333, 0.0689], ["N", 0.5, 0.0, 0.0689], ["N", 0.6667, 0.3333, 0.0689], ["N", 0.8333, 0.6667, 0.0689], ["N", 0.8333, 0.1667, 0.0689], ["Ga", 0.0, 0.5, 0.1105], ["Ga", 0.1667, 0.8333, 0.1105], ["Ga", 0.0, 0.0, 0.1105], ["Ga", 0.1667, 0.3333, 0.1105], ["Ga", 0.3333, 0.6667, 0.1105], ["Ga", 0.3333, 0.1667, 0.1105], ["Ga", 0.5, 0.5, 0.1105], ["Ga", 0.6667, 0.8333, 0.1105], ["Ga", 0.5, 0.0, 0.1105], ["Ga", 0.6667, 0.3333, 0.1105], ["Ga", 0.8333, 0.6667, 0.1105], ["Ga", 0.8333, 0.1667, 0.1105], ["N", 0.1667, 0.6667, 0.1241], ["N", 0.3333, 1.0, 0.1241], ["N", 0.1667, 0.1667, 0.1241], ["N", 0.3333, 0.5, 0.1241], ["N", 0.5, 0.8333, 0.1241], ["N", 0.5, 0.3333, 0.1241], ["N", 0.6667, 0.6667, 0.1241], ["N", 0.8333, 1.0, 0.1241], ["N", 0.6667, 0.1667, 0.1241], ["N", 0.8333, 0.5, 0.1241], ["N", 0.0, 0.8333, 0.1241], ["N", 1.0, 0.3333, 0.1241], ["Ga", 0.1667, 0.6667, 0.1657], ["Ga", 0.3333, 1.0, 0.1657], ["Ga", 0.1667, 0.1667, 0.1657], ["Ga", 0.3333, 0.5, 0.1657], ["Ga", 0.5, 0.8333, 0.1657], ["Ga", 0.5, 0.3333, 0.1657], ["Ga", 0.6667, 0.6667, 0.1657], ["Ga", 0.8333, 1.0, 0.1657], ["Ga", 0.6667, 0.1667, 0.1657], ["Ga", 0.8333, 0.5, 0.1657], ["Ga", 0.0, 0.8333, 0.1657], ["Ga", 1.0, 0.3333, 0.1657], ["N", 0.0, 0.5, 0.1794], ["N", 0.1667, 0.8333, 0.1794], ["N", 0.0, 0.0, 0.1794], ["N", 0.1667, 0.3333, 0.1794], ["N", 0.3333, 0.6667, 0.1794], ["N", 0.3333, 0.1667, 0.1794], ["N", 0.5, 0.5, 0.1794], ["N", 0.6667, 0.8333, 0.1794], ["N", 0.5, 0.0, 0.1794], ["N", 0.6667, 0.3333, 0.1794], ["N", 0.8333, 0.6667, 0.1794], ["N", 0.8333, 0.1667, 0.1794], ["Ga", 0.0, 0.5, 0.221], ["Ga", 0.1667, 0.8333, 0.221], ["Ga", 0.0, 0.0, 0.221], ["Ga", 0.1667, 0.3333, 0.221], ["Ga", 0.3333, 0.6667, 0.221], ["Ga", 0.3333, 0.1667, 0.221], ["Ga", 0.5, 0.5, 0.221], ["Ga", 0.6667, 0.8333, 0.221], ["Ga", 0.5, 0.0, 0.221], ["Ga", 0.6667, 0.3333, 0.221], ["Ga", 0.8333, 0.6667, 0.221], ["Ga", 0.8333, 0.1667, 0.221], ["N", 0.1667, 0.6667, 0.2346], ["N", 0.3333, 1.0, 0.2346], ["N", 0.1667, 0.1667, 0.2346], ["N", 0.3333, 0.5, 0.2346], ["N", 0.5, 0.8333, 0.2346], ["N", 0.5, 0.3333, 0.2346], ["N", 0.6667, 0.6667, 0.2346], ["N", 0.8333, 1.0, 0.2346], ["N", 0.6667, 0.1667, 0.2346], ["N", 0.8333, 0.5, 0.2346], ["N", 0.0, 0.8333, 0.2346], ["N", 1.0, 0.3333, 0.2346], ["H", 0.3333, 1.0, 0.2563], ["H", 0.1667, 0.1667, 0.2563], ["H", 0.3333, 0.5, 0.2563], ["H", 0.5, 0.8333, 0.2563], ["H", 0.6667, 0.6667, 0.2563], ["H", 0.6667, 0.1667, 0.2563], ["H", 0.8333, 0.5, 0.2563], ["H", 0.0, 0.8333, 0.2563], ["H", 1.0, 0.3333, 0.2563], ["O", 0.3655, 0.1941, 0.7621], ["La", 0.4614, 0.6452, 0.7237], ["O", 0.9995, 0.7974, 0.9224], ["O", 0.0265, 0.3054, 0.9194], ["O", 0.6439, 0.6872, 0.6832], ["O", 0.6835, 0.3611, 0.6352], ["La", 0.1903, 0.5156, 0.7803], ["O", 0.8546, 0.5079, 0.8228], ["O", 0.8215, 0.7153, 0.96], ["O", 0.203, 0.1061, 0.8949], ["La", 0.0003, 0.4477, 0.8492], ["O", 0.0051, 0.4871, 0.6425], ["O", 0.7117, 0.4412, 0.7548], ["La", 0.3639, 0.9195, 0.676], ["O", 0.5975, 0.0271, 0.8232], ["O", 0.227, 0.8759, 0.9611], ["O", 0.5779, 0.0652, 0.6989], ["O", 0.3031, 0.0519, 0.7058], ["O", 0.1536, 0.6226, 0.8195], ["La", 0.1057, 0.8705, 0.7275], ["P", 0.0094, 0.8292, 0.6448], ["O", 0.1926, 0.737, 0.7017], ["P", 0.2756, 0.3943, 0.8523], ["La", 0.0303, 0.1461, 0.8029], ["La", 0.5291, 0.2244, 0.7234], ["O", 0.8812, 0.1776, 0.9623], ["O", 0.4414, 0.6307, 0.7756], ["La", 0.2367, 0.925, 0.877], ["O", 0.6988, 0.7138, 0.8369], ["O", 0.0094, 0.973, 0.9603], ["O", 0.4783, 0.7697, 0.6748], ["O", 0.481, 0.4996, 0.9644], ["O", 0.1461, 0.8352, 0.6347], ["P", 0.3527, 0.0177, 0.9523], ["O", 0.1939, 0.3048, 0.7721], ["O", 0.9037, 0.6891, 0.7641], ["O", 0.3675, 0.8113, 0.9015], ["O", 0.3231, 0.6099, 0.9619], ["La", 0.0475, 0.7462, 0.8066], ["O", 0.3851, 0.0472, 0.9209], ["O", 0.738, 0.2541, 0.8483], ["O", 0.8755, 0.9697, 0.8522], ["O", 0.4462, 0.4465, 0.6354], ["O", 0.2157, 0.4828, 0.725], ["La", 0.7311, 0.1967, 0.6607], ["La", 0.8199, 0.5183, 0.9257], ["O", 0.0252, 0.0479, 0.7206], ["La", 0.4202, 0.2928, 0.9128], ["O", 0.2428, 0.4974, 0.868], ["La", 0.4643, 0.4168, 0.7809], ["La", 0.7581, 0.0659, 0.7304], ["O", 0.4767, 0.3275, 0.6774], ["O", 0.9928, 0.3314, 0.8063], ["O", 0.8363, 0.8919, 0.9209], ["P", 0.9177, 0.8463, 0.9404], ["P", 0.3429, 0.4834, 0.9537], ["O", 0.9432, 0.7815, 0.8537], ["La", 0.3946, 0.0522, 0.7949], ["La", 0.2279, 0.2634, 0.7261], ["O", 0.7374, 0.945, 0.6783], ["La", 0.7645, 0.2873, 0.7928], ["O", 0.8886, 0.1528, 0.6331], ["La", 0.5885, 0.9492, 0.9225], ["La", 0.6575, 0.4604, 0.847], ["O", 0.608, 0.1305, 0.76], ["La", 0.6478, 0.8503, 0.7929], ["P", 0.6263, 0.8002, 0.6676], ["O", 0.3457, 0.474, 0.9215], ["O", 0.3904, 0.3766, 0.8669], ["O", 0.2393, 0.2956, 0.6678], ["O", 0.487, 0.0222, 0.9641], ["O", 0.6428, 0.8455, 0.7454], ["O", 0.2171, 0.3472, 0.9649], ["O", 0.8235, 0.0742, 0.7798], ["O", 0.6268, 0.8612, 0.9609], ["O", 0.2246, 0.9513, 0.8305], ["La", 0.2101, 0.5966, 0.9114], ["O", 0.6454, 0.7881, 0.6352], ["O", 0.3201, 0.4382, 0.8215], ["P", 0.3733, 0.3118, 0.6545], ["O", 0.8809, 0.6941, 0.6332], ["O", 0.6646, 0.3859, 0.9602], ["O", 0.5559, 0.3056, 0.8099], ["O", 0.008, 0.5601, 0.8926], ["P", 0.9162, 0.2956, 0.9405], ["P", 0.6228, 0.0984, 0.8533], ["O", 0.9278, 0.236, 0.695], ["O", 0.2127, 0.8682, 0.7703], ["O", 0.7851, 0.268, 0.9249], ["O", 0.8943, 0.6052, 0.7162], ["O", 0.1305, 0.254, 0.8521], ["O", 0.3324, 0.1802, 0.6357], ["O", 0.3383, 0.142, 0.9636], ["O", 0.997, 0.8396, 0.6762], ["O", 0.6367, 0.4253, 0.8952], ["O", 0.5186, 0.0144, 0.6362], ["La", 0.0448, 0.4976, 0.6964], ["O", 0.4866, 0.0924, 0.863], ["P", 0.8534, 0.8324, 0.839], ["P", 0.8623, 0.5545, 0.7476], ["La", 0.9905, 0.0927, 0.6728], ["O", 0.8977, 0.8742, 0.8072], ["O", 0.6761, 0.0337, 0.8754], ["O", 0.0062, 0.957, 0.6314], ["O", 0.9807, 0.443, 0.9572], ["La", 0.7225, 0.5203, 0.6724], ["La", 0.0027, 0.0983, 0.893], ["O", 0.7467, 0.3583, 0.6939], ["O", 0.9574, 0.4911, 0.7554], ["O", 0.4674, 0.4456, 0.7317]]}, "structure_after_r2scan": {"lattice_angstrom": [[9.567, 5.524, 0.0], [-9.567, 5.524, 0.0], [0.0, 0.0, 47.008]], "sites_fractional": [["Ga", 0.9986, 0.4985, 0.6039], ["Ga", 0.1653, 0.835, 0.5954], ["Ga", 0.9962, 0.9964, 0.5933], ["Ga", 0.1618, 0.3322, 0.5929], ["Ga", 0.333, 0.669, 0.5915], ["Ga", 0.3367, 0.1677, 0.5967], ["Ga", 0.4979, 0.4931, 0.5973], ["Ga", 0.6649, 0.8308, 0.5975], ["Ga", 0.502, 0.0051, 0.5988], ["Ga", 0.6693, 0.3378, 0.5981], ["Ga", 0.8349, 0.6639, 0.5948], ["Ga", 0.8359, 0.165, 0.5973], ["N", 0.165, 0.6666, 0.5845], ["N", 0.3321, 0.0005, 0.5833], ["N", 0.1662, 0.1672, 0.5834], ["N", 0.3323, 0.5, 0.5837], ["N", 0.5006, 0.835, 0.5835], ["N", 0.4998, 0.332, 0.5823], ["N", 0.6636, 0.6617, 0.5841], ["N", 0.8287, 0.994, 0.5823], ["N", 0.6698, 0.1694, 0.5837], ["N", 0.8397, 0.5011, 0.5835], ["N", 0.9996, 0.8316, 0.5809], ["N", 0.0004, 0.3374, 0.5834], ["Ga", 0.1636, 0.6655, 0.542], ["Ga", 0.3338, 0.0003, 0.5419], ["Ga", 0.1673, 0.1664, 0.5411], ["Ga", 0.3341, 0.4997, 0.5408], ["Ga", 0.5017, 0.8358, 0.5415], ["Ga", 0.5011, 0.3331, 0.5416], ["Ga", 0.6666, 0.6661, 0.5421], ["Ga", 0.8319, 0.9995, 0.5413], ["Ga", 0.6672, 0.1677, 0.5426], ["Ga", 0.8345, 0.4992, 0.5425], ["Ga", 0.9997, 0.8324, 0.5404], ["Ga", 0.9984, 0.3346, 0.542], ["N", 0.0, 0.5, 0.528], ["N", 0.1667, 0.8333, 0.528], ["N", 0.0, 0.0, 0.528], ["N", 0.1667, 0.3333, 0.528], ["N", 0.3333, 0.6667, 0.528], ["N", 0.3333, 0.1667, 0.528], ["N", 0.5, 0.5, 0.528], ["N", 0.6667, 0.8333, 0.528], ["N", 0.5, 0.0, 0.528], ["N", 0.6667, 0.3333, 0.528], ["N", 0.8333, 0.6667, 0.528], ["N", 0.8333, 0.1667, 0.528], ["Ga", 0.0, 0.5, 0.4864], ["Ga", 0.1667, 0.8333, 0.4864], ["Ga", 0.0, 0.0, 0.4864], ["Ga", 0.1667, 0.3333, 0.4864], ["Ga", 0.3333, 0.6667, 0.4864], ["Ga", 0.3333, 0.1667, 0.4864], ["Ga", 0.5, 0.5, 0.4864], ["Ga", 0.6667, 0.8333, 0.4864], ["Ga", 0.5, 0.0, 0.4864], ["Ga", 0.6667, 0.3333, 0.4864], ["Ga", 0.8333, 0.6667, 0.4864], ["Ga", 0.8333, 0.1667, 0.4864], ["N", 0.1667, 0.6667, 0.4727], ["N", 0.3333, 1.0, 0.4727], ["N", 0.1667, 0.1667, 0.4727], ["N", 0.3333, 0.5, 0.4727], ["N", 0.5, 0.8333, 0.4727], ["N", 0.5, 0.3333, 0.4727], ["N", 0.6667, 0.6667, 0.4727], ["N", 0.8333, 1.0, 0.4727], ["N", 0.6667, 0.1667, 0.4727], ["N", 0.8333, 0.5, 0.4727], ["N", 0.0, 0.8333, 0.4727], ["N", 1.0, 0.3333, 0.4727], ["Ga", 0.1667, 0.6667, 0.4311], ["Ga", 0.3333, 1.0, 0.4311], ["Ga", 0.1667, 0.1667, 0.4311], ["Ga", 0.3333, 0.5, 0.4311], ["Ga", 0.5, 0.8333, 0.4311], ["Ga", 0.5, 0.3333, 0.4311], ["Ga", 0.6667, 0.6667, 0.4311], ["Ga", 0.8333, 1.0, 0.4311], ["Ga", 0.6667, 0.1667, 0.4311], ["Ga", 0.8333, 0.5, 0.4311], ["Ga", 0.0, 0.8333, 0.4311], ["Ga", 1.0, 0.3333, 0.4311], ["N", 0.0, 0.5, 0.4175], ["N", 0.1667, 0.8333, 0.4175], ["N", 0.0, 0.0, 0.4175], ["N", 0.1667, 0.3333, 0.4175], ["N", 0.3333, 0.6667, 0.4175], ["N", 0.3333, 0.1667, 0.4175], ["N", 0.5, 0.5, 0.4175], ["N", 0.6667, 0.8333, 0.4175], ["N", 0.5, 0.0, 0.4175], ["N", 0.6667, 0.3333, 0.4175], ["N", 0.8333, 0.6667, 0.4175], ["N", 0.8333, 0.1667, 0.4175], ["Ga", 0.0, 0.5, 0.3759], ["Ga", 0.1667, 0.8333, 0.3759], ["Ga", 0.0, 0.0, 0.3759], ["Ga", 0.1667, 0.3333, 0.3759], ["Ga", 0.3333, 0.6667, 0.3759], ["Ga", 0.3333, 0.1667, 0.3759], ["Ga", 0.5, 0.5, 0.3759], ["Ga", 0.6667, 0.8333, 0.3759], ["Ga", 0.5, 0.0, 0.3759], ["Ga", 0.6667, 0.3333, 0.3759], ["Ga", 0.8333, 0.6667, 0.3759], ["Ga", 0.8333, 0.1667, 0.3759], ["N", 0.1667, 0.6667, 0.3623], ["N", 0.3333, 1.0, 0.3623], ["N", 0.1667, 0.1667, 0.3623], ["N", 0.3333, 0.5, 0.3623], ["N", 0.5, 0.8333, 0.3623], ["N", 0.5, 0.3333, 0.3623], ["N", 0.6667, 0.6667, 0.3623], ["N", 0.8333, 1.0, 0.3623], ["N", 0.6667, 0.1667, 0.3623], ["N", 0.8333, 0.5, 0.3623], ["N", 0.0, 0.8333, 0.3623], ["N", 1.0, 0.3333, 0.3623], ["H", 0.3333, 1.0, 0.3406], ["H", 0.1667, 0.1667, 0.3406], ["H", 0.3333, 0.5, 0.3406], ["H", 0.5, 0.8333, 0.3406], ["H", 0.6667, 0.6667, 0.3406], ["H", 0.6667, 0.1667, 0.3406], ["H", 0.8333, 0.5, 0.3406], ["H", 0.0, 0.8333, 0.3406], ["H", 1.0, 0.3333, 0.3406], ["Ga", 0.9997, 0.4925, 0.9992], ["Ga", 0.1688, 0.8339, 0.0005], ["Ga", 0.9975, 0.9919, 0.9996], ["Ga", 0.168, 0.3275, 0.0032], ["Ga", 0.3365, 0.66, 0.0001], ["Ga", 0.3343, 0.1644, 0.0029], ["Ga", 0.5009, 0.4955, 0.0025], ["Ga", 0.6618, 0.8301, 0.9972], ["Ga", 0.5016, 0.9978, 0.0023], ["Ga", 0.6737, 0.3453, 0.9985], ["Ga", 0.8158, 0.6451, 0.9945], ["Ga", 0.8344, 0.1641, 0.9999], ["N", 0.168, 0.6627, 0.0111], ["N", 0.3337, 0.9973, 0.0156], ["N", 0.1637, 0.1581, 0.0143], ["N", 0.3339, 0.4964, 0.0158], ["N", 0.4954, 0.8289, 0.0144], ["N", 0.5013, 0.3298, 0.0146], ["N", 0.6663, 0.6651, 0.0127], ["N", 0.8321, 0.9966, 0.0126], ["N", 0.6695, 0.1711, 0.0122], ["N", 0.844, 0.5025, 0.0147], ["N", 0.9952, 0.8226, 0.0116], ["N", 0.0014, 0.3295, 0.0139], ["Ga", 0.1666, 0.6659, 0.0543], ["Ga", 0.3332, 0.9993, 0.0562], ["Ga", 0.1657, 0.1647, 0.0557], ["Ga", 0.334, 0.5004, 0.0563], ["Ga", 0.4996, 0.8323, 0.0554], ["Ga", 0.5009, 0.3332, 0.0557], ["Ga", 0.6683, 0.6677, 0.0543], ["Ga", 0.8328, 0.9991, 0.0544], ["Ga", 0.6675, 0.1687, 0.0545], ["Ga", 0.8353, 0.5018, 0.0552], ["Ga", 0.9982, 0.8305, 0.0537], ["Ga", 0.9997, 0.3333, 0.0554], ["N", 0.0, 0.5, 0.0689], ["N", 0.1667, 0.8333, 0.0689], ["N", 0.0, 0.0, 0.0689], ["N", 0.1667, 0.3333, 0.0689], ["N", 0.3333, 0.6667, 0.0689], ["N", 0.3333, 0.1667, 0.0689], ["N", 0.5, 0.5, 0.0689], ["N", 0.6667, 0.8333, 0.0689], ["N", 0.5, 0.0, 0.0689], ["N", 0.6667, 0.3333, 0.0689], ["N", 0.8333, 0.6667, 0.0689], ["N", 0.8333, 0.1667, 0.0689], ["Ga", 0.0, 0.5, 0.1105], ["Ga", 0.1667, 0.8333, 0.1105], ["Ga", 0.0, 0.0, 0.1105], ["Ga", 0.1667, 0.3333, 0.1105], ["Ga", 0.3333, 0.6667, 0.1105], ["Ga", 0.3333, 0.1667, 0.1105], ["Ga", 0.5, 0.5, 0.1105], ["Ga", 0.6667, 0.8333, 0.1105], ["Ga", 0.5, 0.0, 0.1105], ["Ga", 0.6667, 0.3333, 0.1105], ["Ga", 0.8333, 0.6667, 0.1105], ["Ga", 0.8333, 0.1667, 0.1105], ["N", 0.1667, 0.6667, 0.1241], ["N", 0.3333, 1.0, 0.1241], ["N", 0.1667, 0.1667, 0.1241], ["N", 0.3333, 0.5, 0.1241], ["N", 0.5, 0.8333, 0.1241], ["N", 0.5, 0.3333, 0.1241], ["N", 0.6667, 0.6667, 0.1241], ["N", 0.8333, 1.0, 0.1241], ["N", 0.6667, 0.1667, 0.1241], ["N", 0.8333, 0.5, 0.1241], ["N", 0.0, 0.8333, 0.1241], ["N", 1.0, 0.3333, 0.1241], ["Ga", 0.1667, 0.6667, 0.1657], ["Ga", 0.3333, 1.0, 0.1657], ["Ga", 0.1667, 0.1667, 0.1657], ["Ga", 0.3333, 0.5, 0.1657], ["Ga", 0.5, 0.8333, 0.1657], ["Ga", 0.5, 0.3333, 0.1657], ["Ga", 0.6667, 0.6667, 0.1657], ["Ga", 0.8333, 1.0, 0.1657], ["Ga", 0.6667, 0.1667, 0.1657], ["Ga", 0.8333, 0.5, 0.1657], ["Ga", 0.0, 0.8333, 0.1657], ["Ga", 1.0, 0.3333, 0.1657], ["N", 0.0, 0.5, 0.1794], ["N", 0.1667, 0.8333, 0.1794], ["N", 0.0, 0.0, 0.1794], ["N", 0.1667, 0.3333, 0.1794], ["N", 0.3333, 0.6667, 0.1794], ["N", 0.3333, 0.1667, 0.1794], ["N", 0.5, 0.5, 0.1794], ["N", 0.6667, 0.8333, 0.1794], ["N", 0.5, 0.0, 0.1794], ["N", 0.6667, 0.3333, 0.1794], ["N", 0.8333, 0.6667, 0.1794], ["N", 0.8333, 0.1667, 0.1794], ["Ga", 0.0, 0.5, 0.221], ["Ga", 0.1667, 0.8333, 0.221], ["Ga", 0.0, 0.0, 0.221], ["Ga", 0.1667, 0.3333, 0.221], ["Ga", 0.3333, 0.6667, 0.221], ["Ga", 0.3333, 0.1667, 0.221], ["Ga", 0.5, 0.5, 0.221], ["Ga", 0.6667, 0.8333, 0.221], ["Ga", 0.5, 0.0, 0.221], ["Ga", 0.6667, 0.3333, 0.221], ["Ga", 0.8333, 0.6667, 0.221], ["Ga", 0.8333, 0.1667, 0.221], ["N", 0.1667, 0.6667, 0.2346], ["N", 0.3333, 1.0, 0.2346], ["N", 0.1667, 0.1667, 0.2346], ["N", 0.3333, 0.5, 0.2346], ["N", 0.5, 0.8333, 0.2346], ["N", 0.5, 0.3333, 0.2346], ["N", 0.6667, 0.6667, 0.2346], ["N", 0.8333, 1.0, 0.2346], ["N", 0.6667, 0.1667, 0.2346], ["N", 0.8333, 0.5, 0.2346], ["N", 0.0, 0.8333, 0.2346], ["N", 1.0, 0.3333, 0.2346], ["H", 0.3333, 1.0, 0.2563], ["H", 0.1667, 0.1667, 0.2563], ["H", 0.3333, 0.5, 0.2563], ["H", 0.5, 0.8333, 0.2563], ["H", 0.6667, 0.6667, 0.2563], ["H", 0.6667, 0.1667, 0.2563], ["H", 0.8333, 0.5, 0.2563], ["H", 0.0, 0.8333, 0.2563], ["H", 1.0, 0.3333, 0.2563], ["O", 0.3418, 0.2254, 0.764], ["La", 0.434, 0.6674, 0.7232], ["O", 0.9917, 0.8309, 0.9194], ["O", 0.0061, 0.3131, 0.9183], ["O", 0.623, 0.6969, 0.6843], ["O", 0.6763, 0.3701, 0.6354], ["La", 0.1551, 0.5216, 0.7789], ["O", 0.8396, 0.5269, 0.8223], ["O", 0.8211, 0.7385, 0.9583], ["O", 0.1853, 0.1055, 0.8937], ["La", 0.987, 0.4707, 0.8491], ["O", 0.0193, 0.5051, 0.6413], ["O", 0.6889, 0.448, 0.7541], ["La", 0.3393, 0.9233, 0.6772], ["O", 0.559, 0.0593, 0.8274], ["O", 0.2184, 0.8766, 0.9612], ["O", 0.5525, 0.0629, 0.7011], ["O", 0.2795, 0.0551, 0.7068], ["O", 0.1327, 0.6374, 0.8184], ["La", 0.08, 0.8802, 0.7291], ["P", 0.9967, 0.8328, 0.6454], ["O", 0.1788, 0.746, 0.7042], ["P", 0.2581, 0.4016, 0.8495], ["La", 0.9962, 0.1573, 0.803], ["La", 0.4998, 0.2197, 0.7262], ["O", 0.8493, 0.1886, 0.9604], ["O", 0.4044, 0.6524, 0.7745], ["La", 0.1963, 0.8984, 0.8816], ["O", 0.6502, 0.7437, 0.8311], ["O", 0.0065, 0.9946, 0.96], ["O", 0.4564, 0.7742, 0.6714], ["O", 0.4682, 0.4781, 0.9636], ["O", 0.1343, 0.8403, 0.6351], ["P", 0.3473, 0.0156, 0.9519], ["O", 0.1379, 0.3075, 0.7692], ["O", 0.8924, 0.6896, 0.7632], ["O", 0.3689, 0.8031, 0.9044], ["O", 0.3198, 0.5965, 0.961], ["La", 0.0208, 0.763, 0.8082], ["O", 0.3678, 0.0366, 0.9203], ["O", 0.723, 0.2859, 0.8505], ["O", 0.8422, 0.982, 0.8518], ["O", 0.4455, 0.4514, 0.635], ["O", 0.1938, 0.4903, 0.7217], ["La", 0.7041, 0.1942, 0.6625], ["La", 0.8259, 0.5565, 0.9229], ["O", 0.0028, 0.057, 0.72], ["La", 0.4134, 0.2773, 0.9041], ["O", 0.2293, 0.5054, 0.8661], ["La", 0.4592, 0.4515, 0.7801], ["La", 0.7438, 0.0802, 0.732], ["O", 0.4353, 0.3308, 0.6799], ["O", 0.9646, 0.3444, 0.8085], ["O", 0.8247, 0.9186, 0.9219], ["P", 0.9111, 0.8727, 0.9397], ["P", 0.3318, 0.4643, 0.9525], ["O", 0.8672, 0.7646, 0.8526], ["La", 0.3619, 0.0828, 0.7997], ["La", 0.2102, 0.2793, 0.7268], ["O", 0.7151, 0.9525, 0.6771], ["La", 0.734, 0.2973, 0.7949], ["O", 0.8685, 0.158, 0.6339], ["La", 0.5853, 0.9357, 0.922], ["La", 0.6505, 0.5003, 0.8465], ["O", 0.561, 0.1251, 0.7645], ["La", 0.5874, 0.8725, 0.7931], ["P", 0.6066, 0.8056, 0.667], ["O", 0.3303, 0.4516, 0.9205], ["O", 0.3774, 0.3877, 0.863], ["O", 0.2098, 0.2943, 0.658], ["O", 0.4813, 0.0168, 0.9631], ["O", 0.6186, 0.8628, 0.7459], ["O", 0.2024, 0.3343, 0.9646], ["O", 0.7849, 0.0894, 0.782], ["O", 0.6156, 0.8487, 0.962], ["O", 0.1936, 0.9487, 0.8363], ["La", 0.2079, 0.5905, 0.9117], ["O", 0.6344, 0.7871, 0.6351], ["O", 0.2915, 0.442, 0.8183], ["P", 0.3546, 0.3135, 0.6528], ["O", 0.8686, 0.6957, 0.6343], ["O", 0.7139, 0.4615, 0.9677], ["O", 0.5407, 0.3373, 0.8103], ["O", 0.0347, 0.6216, 0.8918], ["P", 0.9049, 0.3164, 0.9403], ["P", 0.5998, 0.1368, 0.857], ["O", 0.9051, 0.244, 0.6941], ["O", 0.1849, 0.9052, 0.7735], ["O", 0.7847, 0.3172, 0.9252], ["O", 0.8665, 0.6065, 0.7145], ["O", 0.1149, 0.2606, 0.8509], ["O", 0.3367, 0.1844, 0.6356], ["O", 0.3439, 0.1455, 0.9635], ["O", 0.9878, 0.8455, 0.6766], ["O", 0.6402, 0.4619, 0.8949], ["O", 0.4988, 0.0157, 0.6362], ["La", 0.0291, 0.5071, 0.6954], ["O", 0.4737, 0.1481, 0.8679], ["P", 0.8087, 0.8453, 0.8365], ["P", 0.8405, 0.5551, 0.7459], ["La", 0.97, 0.0979, 0.6733], ["O", 0.8765, 0.8911, 0.8065], ["O", 0.6466, 0.0642, 0.8783], ["O", 0.992, 0.9597, 0.6319], ["O", 0.9893, 0.4586, 0.9581], ["La", 0.688, 0.5196, 0.6742], ["La", 0.994, 0.1115, 0.891], ["O", 0.7046, 0.3528, 0.6948], ["O", 0.9301, 0.4843, 0.7518], ["O", 0.4467, 0.4734, 0.7317]]}, "definitions": "The barrier for holes is the channel's valence edge less the insulator's, and that for electrons is the insulator's conduction edge less the channel's. By our own rule, the glass's valence edge passes over one filled level for every 20 anions, which in oxides usually puts it 0.2 to 0.7 eV under the highest, and with nitrogen can put it further. Its conduction edge passes over up to as many empty levels that are spread over fewer than ten atoms.", "run_times": ["r²SCAN and HSE06 on the channel's crystal (4 atoms): 11 s on 16 vCPUs (Intel Xeon).", "melt, quench and vibrations of the glass with PET-MAD, 6 runs (95 atoms): 1,522 to 2,296 s each on 4 vCPUs (AMD EPYC).", "r²SCAN relaxation of the glass in the DFT code, 6 runs (95 atoms): 286 to 818 s each on 16 vCPUs (AMD EPYC).", "levels of the glass in the DFT code, once with HSE06 and twice with dielectric-dependent PBE0, 6 runs (95 atoms): 222 to 416 s each on 16 vCPUs (AMD EPYC, Intel Xeon).", "melt and quench of the insulator on the channel with PET-MAD, 10 runs (278 atoms): 1,310 to 2,300 s each on 16 vCPUs (AMD EPYC).", "r²SCAN relaxation of the stack in the DFT code, 10 runs (368 atoms): 522 to 1,281 s each on 16 vCPUs (Intel Xeon)."]}